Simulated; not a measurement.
{"formula": "Tl2Cr2O7", "space_group": "P-1", "property": "refractive index and optical absorption", "method": {"name": "r²SCAN by independent particles, moved to HSE06's gap, without excitons, local fields, phonons or spin–orbit coupling", "program": "dft", "known_error": "In our tests on 54 crystals with direct gaps over 1.2 eV, it missed the refractive index measured below the gap by 3% on average, while Abbe numbers were about a quarter too high, and absorption near the edge was often only half the measured."}, "notes": ["If p, d or f levels of Tl form a band edge, spin–orbit coupling mixes them, which can brighten a weak or forbidden transition, though not one that parity forbids, and can shrink the spread between polarisations.", "The chromate ion also absorbs light below this gap, by an excitation within the ion, so the gap is no edge of absorption. The onsets and the Abbe number are then too high, and the index too low.", "The onsets share the error of HSE06's gap. We have no test on chromates, and in our tests on 35 oxides of other early transition metals with wide gaps, HSE06 lay 1.0 eV above the measured edge of absorption on average.", "Coordinates of k are in the reciprocal axes of the conventional cell.", "The remaining notes are on the crystal's structure and ground state.", "The gap in r²SCAN is typically 20 to 30% too narrow, by our tests."], "structure": {"cell": {"a": 7.302, "b": 7.454, "c": 7.689, "alpha": 109.15, "beta": 91.57, "gamma": 109.14}, "sites": [["Tl", "2i", 0.1204, 0.0077, 0.2539], ["Tl", "2i", 0.3098, 0.5848, 0.7331], ["Cr", "2i", 0.1973, 0.5149, 0.247], ["Cr", "2i", 0.4205, 0.1243, 0.7785], ["O", "2i", 0.025, 0.3291, 0.0949], ["O", "2i", 0.1006, 0.6575, 0.3887], ["O", "2i", 0.2652, 0.1551, 0.6473], ["O", "2i", 0.3117, 0.425, 0.3618], ["O", "2i", 0.3249, 0.0871, 0.9549], ["O", "2i", 0.365, 0.6533, 0.1344], ["O", "2i", 0.4816, 0.9338, 0.6656]], "relaxed_in": "r²SCAN", "starting_structure": "a measured one from the Crystallography Open Database"}, "values": {"refractive_index_at_long_wavelengths": 2.22, "electronic_permittivity": 4.92, "refractive_index_at_589_nm": 2.36, "refractive_index_at_589_nm_by_polarisation": {"at 33° from c": 2.28, "at 59° from b": 2.31, "at 33° from a": 2.49}, "birefringence_at_long_wavelengths": 0.156, "birefringence_at_589_nm": 0.215, "abbe_number": 10, "onset_of_direct_absorption_at_1_per_μm_eV": 3.15, "onset_above_band_gap_eV": 0.06, "onset_of_direct_absorption_at_10_per_μm_eV": 3.25, "direct_absorption_at_589_nm_per_μm": 0, "efficiency_of_an_ideal_solar_cell_0.5_μm_thick_by_direct_absorption_percent": 3.0}, "ground_state": {"method": "r²SCAN", "program": "dft", "energy_above_hull_meV_per_atom": 0, "magnetic_order": "none"}, "notes_on_the_results": {"notes": ["Every transition is moved up by 0.81 eV, which makes the least direct gap 3.15 eV, as in HSE06. The band gap in HSE06 is 3.09 eV, and without phonons nothing is absorbed between the two.", "The transition across r²SCAN's least direct gap, at a point near k = (0.43, −0.35, 0.22), is weak: its Kane energy 2|p|²/m is 0.08 eV, as a mean over polarisations. No transition at that point up to 3.0 eV higher has a mean Kane energy of 1 eV.", "Some polarisation reaches 1 per μm at 3.15 eV, and at 3.35 eV all of them do, a spread of 0.20 eV. The first polarisation lies at 34° from a and the last at 26° from c, 88° apart.", "Up to 10 eV, the mean ε₂, smoothed, has peaks of 5.7 at 4.6 eV, 4.4 at 5.6 eV, 5.3 at 6.7 eV and 5.6 at 8.1 eV.", "Sunlight (AM1.5G) offers 1.4 mA/cm² above the band gap of 3.09 eV, of which a film 500 nm thick on a mirror, with no reflection at its front, absorbs 1.2 by direct transitions. With only the radiative loss of a perfect absorber with that gap, a film's efficiency would be 3.0%."]}, "run_times": {"this_property": ["HSE06 single point with band energies (22 atoms, 36 k-points, bands at 8 k-points): 37 s on 32 vCPUs (AMD EPYC).", "r²SCAN single point with independent-particle optics, 2 runs (22 atoms, 48 k-points): 17 s (1 k-point for the optics, 54 empty bands) and 4.2 min (95 empty bands) on 16 vCPUs (AMD EPYC).", "Together these used 91 vCPU-minutes."]}}